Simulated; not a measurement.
{"series": "The resistivity of foreign atoms on the Si site of YSi", "what_changes": "the foreign element", "about": "These values are gathered from the members' own records, and the series may have further members that aren't given here. A pair of members is compared in the methods that have both. The methods disagree on it if two put it in opposite orders, each by more than any stated margin, and it's otherwise too close to tell if one is within that margin. Signs are counted likewise. A percentage is null where the mean size is within the margin. Agreement between methods doesn't show that they're right.", "quantities": [{"quantity": "the added resistivity in the dilute limit, in µΩ·cm per at.%, as a mean over directions", "methods_and_checks": ["The cold residual resistivity of a lone relaxed defect, by plane-wave PAW DFT, with no spin–orbit coupling. This method passed its lab check on elemental metals. The main method differed from the measured residual resistivities of 67 solutes and vacancies, in 12 elemental metals, by 30% on average, where our limit for passing is 35%. The 6 vacancies were off by a factor of 1.6 on average (5 too high), and the 12 solutes in cobalt by a factor of 1.6 on average (11 too low). The worst was a magnetic solute, too low by a factor of 4.9 in r²SCAN, but within a quarter in three other functionals. The main method differed from 6 less certain values, among them Ru's only two, by a factor of 2.3 on average. We found no measurement for Rh, Ir or a compound."], "members": [{"member": "C", "note": "Another form lies within 0.04 eV, and may be the real one.", "r²SCAN": 26.6, "PBEsol": 23.4, "RPBE": 25.0, "LAK": 26.9}, {"member": "N bound to a vacancy on the Si site", "note": "Another form lies within 0.04 eV, and may be the real one.", "r²SCAN": 71.6, "PBEsol": 65.6, "RPBE": 69.0, "LAK": 72.6}, {"member": "O bound to a vacancy on the Si site", "r²SCAN": 83.3, "PBEsol": 77.7, "RPBE": 81.6, "LAK": 83.7}, {"member": "Cl bound to a vacancy on the Si site", "r²SCAN": 39.1, "PBEsol": 36.9, "RPBE": 36.8, "LAK": 39.5}], "agreement": {"margin": 0.1, "all methods": {"on_each_member's_sign": {"agree": 4, "disagree": 0}, "on_each_pair's_order": {"agree": 6, "disagree": 0}}, "PBEsol against r²SCAN": {"on_each_member's_sign": {"agree": 4, "disagree": 0}, "on_each_pair's_order": {"agree": 6, "disagree": 0}, "mean_difference": -4.25, "mean_absolute_difference_as_percent_of_the_mean_size": 7.7, "mean_absolute_difference_in_changes_between_members_as_percent_of_their_mean_size": 6.8}, "RPBE against r²SCAN": {"on_each_member's_sign": {"agree": 4, "disagree": 0}, "on_each_pair's_order": {"agree": 6, "disagree": 0}, "mean_difference": -2.05, "mean_absolute_difference_as_percent_of_the_mean_size": 3.7, "mean_absolute_difference_in_changes_between_members_as_percent_of_their_mean_size": 1.8}, "LAK against r²SCAN": {"on_each_member's_sign": {"agree": 4, "disagree": 0}, "on_each_pair's_order": {"agree": 6, "disagree": 0}, "mean_difference": 0.525, "mean_absolute_difference_as_percent_of_the_mean_size": 1.0, "mean_absolute_difference_in_changes_between_members_as_percent_of_their_mean_size": 1.0}}}]}